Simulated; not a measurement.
{"formula": "HfZrC", "space_group": "P3m1", "property": "Bader charges", "method": {"name": "r²SCAN, with Bader's analysis of the density", "program": "our DFT code", "known_error": "In our tests on over 100 crystals, our DFT code's and VASP's mean charges of an element differed by 0.01 e in the median, and by about 0.3 e at most, in perchlorates, where our DFT code's match a calculation with all the electrons."}, "notes": ["A Bader charge is not an oxidation state: in a salt it's usually smaller, and in an alloy it also counts how the atoms share the space.", "Our own script averages the atoms' charges, and gives any maximum of the density on a bond between two like atoms of a non-metal or metalloid to those atoms.", "Electrons between the atoms, as in an electride, count as an atom's unless the density has a maximum there.", "The values leave out spin–orbit coupling."], "values": {"mean_charges_e": {"Hf": 1.0, "Zr": 1.24, "C": -2.24}, "mean_basin_volumes_Å3": {"Hf": 19.3, "Zr": 17.2, "C": 14.4}}, "structure": {"cell": {"a": 3.304, "c": 5.38}, "sites": [["Hf", "1a", 0, 0, 0], ["Zr", "1b", "1/3", "2/3", 0.4696], ["C", "1c", "2/3", "1/3", 0.2291]], "relaxed_in": "r²SCAN", "starting_structure": "a calculated one from the Alexandria database"}, "ground_state": {"method": "r²SCAN", "program": "our DFT code", "energy_above_hull_meV_per_atom": 59, "magnetic_order": "none"}, "run_times": {"this_property": ["Our DFT code, r²SCAN single point with Bader charges (3 atoms, 5,200 k-points): 26 s on 4 vCPUs (AMD EPYC)."]}}